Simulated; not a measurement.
{"formula": "Mg3Rh4Sn", "space_group": "P4/mmm", "property": "Mössbauer parameters", "of": {"nucleus": "119Sn"}, "method": {"name": "r²SCAN", "program": "dft", "known_error": "In our tests its isomer shifts missed 27 measured ones by 0.12 mm/s on average, and its splittings were typically a quarter off, and too large for tin(II)."}, "notes": ["The parameters are for atoms at rest. Velocities are for the γ ray of 23.87 keV. The splitting has the sign of eQVzz, for the excited level's tabulated quadrupole moment Q of −132 mb (Stone, IAEA, INDC(NDS)-0833, 2021).", "The isomer shift is against CaSnO₃ or SnO₂, from the density at the nucleus by a straight line that is fitted to the measured shifts of 27 sites. How well it ranks similar crystals hasn't been tested.", "Spin–orbit coupling is left out, which can move the gradients at and beside Sn. In our tests it moved some heavy elements' by next to nothing, and Bi's in Bi₂Se₃ by over half."], "values": {"sites": {"Sn": {"isomer_shift_mm_per_s": 1.28, "quadrupole_splitting_mm_per_s": -0.11, "Vzz_1e21_V_per_m2": 1.34, "asymmetry": 0, "Vzz_axis": "along c"}}}, "structure": {"cell": {"a": 4.405, "c": 6.226}, "sites": [["Mg", "1a", 0, 0, 0], ["Mg", "1b", 0, 0, 0.5], ["Mg", "1c", 0.5, 0.5, 0], ["Rh", "4i", 0, 0.5, 0.2503], ["Sn", "1d", 0.5, 0.5, 0.5]], "relaxed_in": "r²SCAN", "starting_structure": "a calculated one from the Open Quantum Materials Database"}, "ground_state": {"method": "r²SCAN", "program": "dft", "energy_above_hull_meV_per_atom": 0, "magnetic_order": "none"}, "notes_on_the_results": {"notes": ["By Löwdin's projections, Sn's valence shell holds 1.37 s and 3.00 p electrons, of which the p orbital along the axis of Vzz holds 0.98 electrons, and the two across it 1.01 each on average. These counts move charge from anions to cations, so they compare only between sites with like neighbours, and to about 0.03 electron. In our tests an imbalance of under 0.2 electron followed the gradient poorly. In a few test crystals an s electron was worth about +3.6 mm/s of shift, and a p electron −0.4."]}, "run_times": {"this_property": ["r²SCAN single point with electric field gradients (8 atoms, 3,042 k-points): 10 s on 16 vCPUs (AMD EPYC).", "r²SCAN single point with electric field gradients (8 atoms, 1,536 k-points): 22 s on 4 vCPUs (AMD EPYC).", "r²SCAN single point (8 atoms, 720 k-points): 21 s on 4 vCPUs (AMD EPYC).", "Together these used 5.5 vCPU-minutes."]}}